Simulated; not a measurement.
{"formula": "Sc4Ir7Si6", "space_group": "Im-3m", "property": "Bader charges", "method": {"name": "r²SCAN, with Bader's analysis of the density", "program": "our DFT code", "known_error": "In our tests on over 100 crystals, our DFT code's and VASP's mean charges of an element differed by 0.01 e in the median, and by about 0.3 e at most, in perchlorates, where our DFT code's match a calculation with all the electrons."}, "notes": ["Sites are numbered by element in the order of the structure's list, and are given only where an element's atoms differ by 0.05 e or more.", "A Bader charge is not an oxidation state: in a salt it's usually smaller, and in an alloy it also counts how the atoms share the space.", "Our own script averages the atoms' charges, and gives any maximum of the density on a bond between two like atoms of a non-metal or metalloid to those atoms.", "Electrons between the atoms, as in an electride, count as an atom's unless the density has a maximum there.", "The values leave out spin–orbit coupling."], "structure": {"cell": {"a": 8.023}, "sites": [["Sc", "8c", 0.25, 0.25, 0.25], ["Ir", "2a", 0, 0, 0], ["Ir", "12d", 0.25, 0, 0.5], ["Si", "12e", 0.3181, 0, 0]], "relaxed_in": "r²SCAN", "starting_structure": "a calculated one from the Materials Project"}, "values": {"mean_charges_e": {"Sc": 1.7, "Ir": -1.38, "Si": 0.48}, "charges_of_unlike_sites_e": {"Ir1": -1.46, "Ir2": -1.37}, "mean_basin_volumes_Å3": {"Sc": 9.8, "Ir": 20.3, "Si": 12.9}}, "ground_state": {"method": "r²SCAN", "program": "our DFT code", "energy_above_hull_meV_per_atom": 0, "magnetic_order": "none"}, "run_times": {"this_property": ["Our DFT code, r²SCAN single point with Bader charges (17 atoms, 7×7×7 k-mesh): 41 s on 4 vCPUs (AMD EPYC)."]}}